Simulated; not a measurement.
{"formula": "Ti2NiAs", "space_group": "P2_1/m", "property": "orbital make-up of the electronic states", "method": {"name": "r²SCAN, with Löwdin's projections of the states", "program": "our DFT code", "known_error": "In our tests on 61 crystals, our DFT code and VASP agreed within 0.05 eV on a centre and 1 point on a share nine times in ten, but another choice of orbitals often changes a share by 10 to 60% of itself, and typically moves a centre by 0.1 eV, or by 0.3 for an early metal's d and 0.7 for a metal's p."}, "notes": ["Our DFT code projects the states on free atoms' orbitals, made orthogonal by Löwdin's method, and our own script averages over energy, so counts and shares are approximate.", "A shell's centre is the mean energy of the middle 80% of its filled states, over all its element's atoms, and its marks are the means around their 10% and 90% points. Its count includes its share of the bonds, so a formally empty shell has one too.", "Energies are from the Fermi level, and states are counted down to −12 eV, or −17 for Ti 3d, As 4s and As 4p. A shell may have gaps between its marks, so its centre is a mean and needn't be a level. Weight in a distant band can pull a mark far out, and the centre too.", "Densities of states are of both spins, and are converged to about 5%, except beside narrow peaks and in dips. Those at the Fermi level are averaged over about 0.1 eV, so beside a steep edge they take in its tail.", "The rest of the states lies in shells that aren't named, such as most elements' outer s, or in no orbital, as between the atoms. Most metals' empty p shells aren't projected on, so their neighbours' counts and shares take in part of that weight."], "structure": {"cell": {"a": 4.995, "b": 3.566, "c": 7.084, "beta": 109.82}, "sites": [["Ti", "2e", 0.203, 0.25, 0.4219], ["Ti", "2e", 0.7316, 0.25, 0.9323], ["Ni", "2e", 0.1332, 0.25, 0.8028], ["As", "2e", 0.6297, 0.25, 0.2928]], "relaxed_in": "r²SCAN", "starting_structure": "a calculated one from the Alexandria database"}, "values": {"filled_shells": {"Ti 3d": {"electrons_per_atom": 3.0, "centre_eV": -1.89, "lower_mark_eV": -5.0, "upper_mark_eV": -0.3}, "Ni 3d": {"electrons_per_atom": 8.8, "centre_eV": -2.58, "lower_mark_eV": -3.9, "upper_mark_eV": -1.4}, "As 4s": {"electrons_per_atom": 1.6, "centre_eV": -12.33, "lower_mark_eV": -12.9, "upper_mark_eV": -8.4}, "As 4p": {"electrons_per_atom": 4.0, "centre_eV": -4.45, "lower_mark_eV": -6.3, "upper_mark_eV": -1.6}}, "states_at_the_fermi_level_per_eV_per_atom": 0.67, "mean_states_per_eV_per_atom_in_ranges_from_the_fermi_level": {"−1.5 to 0 eV": 0.74, "−0.3 to 0 eV": 0.65, "0 to 0.3 eV": 0.89, "0 to 1.5 eV": 0.79}, "shares_at_the_fermi_level_percent": {"Ti 3d": 74, "Ni 3d": 16, "As 4p": 3, "the rest": 7}, "states_at_the_fermi_level_per_eV_per_atom_of_its_element": {"Ti 3d": 1.0, "Ni 3d": 0.43, "As 4s": 0.007, "As 4p": 0.068}}, "ground_state": {"method": "r²SCAN", "program": "our DFT code", "energy_above_hull_meV_per_atom": 71, "magnetic_order": "none"}, "notes_on_the_results": {"notes": ["Within 1.5 eV of the Fermi level the density of states, per eV and atom and averaged over about 0.1 eV, is highest (1.09) at the upper end of that range. Within 1.5 eV of the Fermi level it is lowest (0.50) at −1.05 eV."]}, "run_times": {"this_property": ["Our DFT code, r²SCAN single point with density of states (8 atoms, 480 k-points, 2,520-point k-mesh for the density of states): 37 s on 16 vCPUs (AMD EPYC)."]}}